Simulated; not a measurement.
{"formula": "TaCo4Al3", "space_group": "I4/mmm", "property": "plasma frequency and Fermi velocity", "method": {"name": "r²SCAN", "program": "The DFT code and BoltzTraP2 26.3.1", "known_error": "In our tests on 28 metals, its plasma frequencies missed the measured ones by 13% in the median and were mostly too high, most of all in the magnets Fe and FeSn, at 1.7 and 2.6 times the measured."}, "notes": ["BoltzTraP2 interpolated the bands from 187 irreducible k-points. The sums over the Fermi surface are at 300 K, without spin–orbit coupling. The plasma frequency is Drude's, unscreened. All electrons are taken to have one mean free path λ, which isn't calculated. Correlations that make electrons heavier are left out.", "These are the figures of the magnetic order that is given, and can change much with that order.", "The remaining notes are on the crystal's structure and ground state.", "r²SCAN puts the magnetic metals Cr, Fe and Co too low in energy beside many of their compounds, so one that has been made can seem unstable, most of all where that element is among its competing phases.", "r²SCAN can give a metal moments that are too large, or that the real one lacks, and can choose the wrong order."], "structure": {"cell": {"a": 4.1, "c": 11.61}, "sites": [["Ta", "2a", 0, 0, 0], ["Co", "8g", 0, 0.5, 0.1268], ["Al", "2b", 0, 0, 0.5], ["Al", "4e", 0, 0, 0.2524]], "relaxed_in": "r²SCAN", "starting_structure": "a calculated one from the Alexandria database"}, "values": {"plasma_frequency_eV": 3.36, "rms_fermi_velocity_1e5_m_per_s": 4.64, "resistivity_times_mean_free_path_1e-16_ohm_m2": 21.1, "lowest_plasma_frequency_eV": 2.09, "highest_plasma_frequency_eV": 3.84, "resistivity_times_mean_free_path_along_best_axis_1e-16_ohm_m2": 16.6, "resistivity_times_mean_free_path_along_worst_axis_1e-16_ohm_m2": 47.3, "spin_polarisation_of_current_percent": 62}, "ground_state": {"method": "r²SCAN", "program": "dft", "energy_above_hull_meV_per_atom": 26, "magnetic_order": "ferromagnetic"}, "notes_on_the_results": {"notes": ["The plasma frequency is 3.84 eV in the ab plane and 2.09 along c, with a root mean square of 3.36.", "The resistivity times λ is 16.6 × 10⁻¹⁶ Ω m² in the ab plane and 47.3 along c, with a harmonic mean of 21.1.", "The mean plasma frequency is 3.02 eV for the majority spin and 1.46 eV for the minority spin, which add in squares. In these sums the two spins have 0.18 and 0.07 states per eV and atom, with root-mean-square velocities of 4.90 and 3.87 × 10⁵ m/s. With one relaxation time, the current's spin polarisation is 62%, in favour of the majority spin."]}, "run_times": {"this_property": ["r²SCAN single point with band energies, 3 runs (8 atoms, 864 k-points, spin-polarised): from 11 s (bands at 87 k-points) to 18 s (bands at 320 k-points) on 16 vCPUs (AMD EPYC), summing to 43 s.", "BoltzTraP2, band interpolation and Boltzmann transport, 2 runs (8 atoms, 8 bands): 5 s (87 irreducible k-points) and 5 s (187 irreducible k-points) on 4 vCPUs (Intel Xeon).", "Together these used 12 vCPU-minutes."]}}